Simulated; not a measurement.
{"formula": "Na3WO4Cl", "space_group": "P4/nmm", "property": "effective masses", "method": {"name": "r²SCAN without spin–orbit coupling or phonons, as the bare bands' conductivity masses, averaged over each edge's carriers at 300 K", "program": "The DFT code and BoltzTraP2 26.3.1", "known_error": "We have no test on bands as narrow as its holes', whose masses depend strongly on the functional, and whose real carriers often hop as small polarons, while in our tests the electrons' masses of 12 semiconductors were 8% off HSE06's."}, "notes": ["A carrier's mass is the harmonic mean over directions.", "The distance to the next band is the least at one k-point, among the states within 0.1 eV of the edge.", "The remaining notes are on the crystal's structure and ground state.", "In a wide-gap oxide of Ti, V, Nb, Ta, Mo or W, the gap in r²SCAN is typically 0 to 15% below the measured edge of absorption, by our tests."], "caution": "Some of these results are doubtful; see the notes after them.", "structure": {"origin_choice": 2, "cell": {"a": 7.466, "c": 5.31}, "sites": [["Na", "2c", 0.25, 0.25, 0.3536], ["Na", "4d", 0, 0, 0], ["W", "2b", 0.75, 0.25, 0.5], ["O", "8i", 0.25, 0.5593, 0.298], ["Cl", "2c", 0.25, 0.25, 0.8386]], "relaxed_in": "r²SCAN", "starting_structure": "a measured one from the Crystallography Open Database"}, "values": {"electron_mass_mₑ": 0.73, "electron_masses_by_direction_mₑ": {"in the ab plane": 0.8, "along c": 0.62}, "electron_density_of_states_mass_mₑ": 0.71, "effective_density_of_conduction_states_at_300_K_per_cm3": 1.5e+19, "conduction_bottom_at": "Γ", "distance_to_the_next_conduction_band_eV": 0.22, "hole_mass_mₑ": 17, "hole_masses_by_direction_mₑ": {"in the ab plane": 44, "along c": 7.9}, "hole_density_of_states_mass_mₑ": 27, "effective_density_of_valence_states_at_300_K_per_cm3": 3.5e+21, "valence_top_at": "Z", "distance_to_the_next_valence_band_eV": 0.0}, "ground_state": {"method": "r²SCAN", "program": "dft", "energy_above_hull_meV_per_atom": 3, "magnetic_order": "none"}, "notes_on_the_results": {"notes": ["Two bands meet at the valence top.", "HSE06 puts the valence top at R, so the holes' masses may differ from these."]}, "run_times": {"this_property": ["r²SCAN single point with band energies (18 atoms, 45 k-points, bands at 30 k-points): 14 s on 4 vCPUs (AMD EPYC).", "r²SCAN single point with band energies, 4 runs (18 atoms, 45 k-points): from 10 s (bands at 94 k-points) to 19 s (bands at 320 k-points) on 16 vCPUs (AMD EPYC), summing to 53 s.", "BoltzTraP2, band interpolation and Boltzmann transport (18 atoms, 12 bands, 238 irreducible k-points): 5 s on 4 vCPUs (AMD EPYC).", "Together these used 15 vCPU-minutes."]}}